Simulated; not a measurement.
{"formula": "BiInO3", "space_group": "Pna2_1", "property": "core-level shift in X-ray photoemission", "of": {"line": "O 1s", "reference": "IrO₂, in space group 136"}, "method": {"name": "r²SCAN without spin–orbit coupling, with a core electron taken out of one atom in a supercell of 80 atoms, and the valence electrons relaxed (ΔSCF). Our own script subtracts the reference crystal's result", "program": "VASP 6.6.1, with our DFT code and pydefect 0.10.1 for a charged supercell's images", "known_error": "In our tests on 16 lines of oxides with a gap, 11 shifts were 0.4 to 1.5 eV above the measured ones, by 1.1 on average, and the others, which were Ti's and those of the narrow-gap Bi₂O₂Se, were up to 0.8 below them."}, "notes": ["The hole leaves the supercell charged. The screening part includes a correction of +0.37 eV for its periodic images, with the electrons' permittivity of 5.2 to 5.6 that our DFT code gives in r²SCAN.", "Counted from the valence band's top, as the known error's measurements of such crystals are too, a shift tells as much of that top as of the atom's charge. Counted from the Fermi level, as most spectra are, the line would lie higher by up to that top's real distance from the conduction band. The top is r²SCAN's, whose error differs between kinds of state, so a small shift between two crystals with unlike tops may be the functional's.", "The sites of O are numbered as the structure lists them, and a value without a site is the mean over its atoms.", "A positive shift is a higher binding energy than the reference's. The initial-state part is from the level's depth in the ground state, and the screening part is positive where the hole is screened less well than in the reference. Satellites, vibrations and surfaces are left out.", "The level's depth is from the crystal's own cell, and the screening part from two runs of the supercell with the same settings, with the hole and without. There the hole's atom is a species of its own, and the others may have softer PAW files.", "The reference was calculated at its measured structure.", "The remaining notes are on the crystal's structure and ground state.", "With spin–orbit coupling a gap in r²SCAN is usually too narrow, so it needn't be nearer the real one than the gap without."], "values": {"binding_energy_from_the_valence_band_top_eV": 528.06, "binding_energy_shift_eV": -1.94, "initial_state_part_eV": -2.84, "screening_part_eV": 0.9, "binding_energy_from_the_valence_band_top_by_site_eV": {"O1": 528.13, "O2": 528.09, "O3": 527.97}, "binding_energy_shift_by_site_eV": {"O1": -1.87, "O2": -1.91, "O3": -2.03}, "initial_state_part_by_site_eV": {"O1": -2.76, "O2": -2.87, "O3": -2.89}, "screening_part_by_site_eV": {"O1": 0.89, "O2": 0.97, "O3": 0.86}, "counted_from": "the valence band's top", "reference_counted_from": "the Fermi level"}, "structure": {"cell": {"a": 5.964, "b": 5.624, "c": 8.437}, "sites": [["Bi", "4a", 0.062, 0.0049, 0], ["In", "4a", 0.0023, 0.5024, 0.2208], ["O", "4a", 0.0457, 0.6109, 0.4619], ["O", "4a", 0.1671, 0.163, 0.2253], ["O", "4a", 0.2046, 0.1971, 0.6427]], "relaxed_in": "r²SCAN", "starting_structure": "a calculated one from the Materials Project"}, "ground_state": {"method": "r²SCAN", "program": "our DFT code", "energy_above_hull_meV_per_atom": 29, "magnetic_order": "none"}, "notes_on_the_results": {"notes": ["The remaining notes are on the crystal's structure and ground state.", "Without spin–orbit coupling, a wide gap in r²SCAN of an oxide of Bi is typically within about 10% of the measured edge of absorption."]}, "run_times": {"this_property": ["Our DFT code, r²SCAN DFPT permittivity and Born charges with their ground state (20 atoms, 36 k-points, 144-point k-mesh for the field's response in a reduced basis): 2.3 min on 16 vCPUs (AMD EPYC).", "pydefect, image-charge correction: 2 s on 4 vCPUs (AMD EPYC).", "Its runs, timed or not, include those on its reference."]}}